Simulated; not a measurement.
{"material": "amorphous Si₈₃La₁₇ oxynitride with 47% N", "nominal_atomic_percent": {"La": 6.67, "N": 28.57, "O": 32.22, "Si": 32.54}, "how_its_cells_were_made": "The learned potential PET-MAD-S 1.6 cooled 6 melts of about 100 atoms (starting temperature 3800 to 4200 K) at 84 to 91 K/ps, with its pressure corrected to DFT's, to 45% of their starting temperature, and then to 300 K in a few ps. VASP, in r²SCAN+rVV10 without spin, then relaxed each glass's atoms and volume at 0 K. Springs kept the hot anions from pairing. So fast a quench leaves more disorder than a real glass has, and the composition may really crystallise or unmix.", "cell": "Number 2 of 6. One cell's values scatter about the glass's.", "atoms_in_the_cell": {"La": 7, "N": 29, "O": 33, "Si": 33}, "structure": {"method": "A learned potential's quench, last relaxed in r²SCAN+rVV10 by our DFT code.", "cubic_cell_side_angstrom": 11.079, "positions_angstrom": {"La": [[9.29, 10.72, 8.82], [7.62, 5.27, 8.95], [2.99, 11.03, 2.48], [0.32, 8.07, 10.43], [7.42, 7.85, 5.77], [6.23, 10.68, 0.18], [10.31, 2.29, 3.95]], "N": [[4.27, 7.17, 2.88], [9.95, 1.06, 1.68], [7.74, 5.31, 6.32], [5.92, 3.24, 2.45], [0.35, 7.2, 3.52], [6.78, 10.13, 8.87], [3.62, 3.73, 0.85], [3.46, 2.15, 3.13], [6.14, 4.79, 11.04], [4.15, 11.02, 8.51], [9.86, 6.8, 6.0], [10.09, 3.65, 5.99], [2.59, 8.82, 9.48], [5.44, 4.5, 7.41], [2.31, 9.81, 6.68], [3.7, 6.59, 0.1], [1.08, 4.06, 10.89], [8.67, 7.91, 3.79], [3.24, 7.34, 5.47], [6.34, 10.67, 6.26], [3.57, 2.42, 7.1], [1.71, 9.51, 4.25], [3.66, 6.66, 8.31], [5.73, 1.78, 8.19], [2.66, 4.91, 6.89], [3.73, 4.32, 9.57], [10.48, 10.0, 10.76], [9.48, 5.33, 10.55], [5.92, 3.13, 5.35]], "O": [[6.77, 7.98, 1.76], [7.99, 2.93, 0.83], [8.56, 9.78, 1.65], [8.16, 0.7, 10.68], [9.72, 1.55, 7.77], [7.92, 5.23, 1.89], [10.27, 4.13, 8.54], [6.95, 7.43, 8.16], [4.73, 9.6, 1.81], [10.06, 8.19, 8.46], [10.76, 9.31, 6.28], [10.05, 2.52, 10.47], [1.95, 5.86, 1.82], [10.54, 4.95, 1.78], [1.12, 7.22, 7.33], [4.08, 10.15, 4.64], [1.79, 3.06, 5.07], [8.08, 2.33, 3.9], [4.65, 1.16, 1.0], [2.1, 8.39, 1.74], [6.14, 9.1, 4.0], [1.03, 2.69, 7.56], [1.28, 3.55, 2.68], [0.35, 0.59, 5.23], [5.25, 8.27, 10.03], [5.91, 0.77, 3.78], [9.49, 5.31, 4.11], [0.09, 9.82, 2.29], [5.54, 5.99, 4.98], [9.3, 7.33, 1.19], [2.83, 1.92, 9.8], [4.7, 8.84, 7.57], [3.34, 4.87, 3.98]], "Si": [[3.9, 1.58, 8.57], [10.52, 4.03, 10.15], [6.93, 4.07, 1.29], [9.05, 1.79, 0.45], [4.45, 2.58, 1.82], [4.04, 6.28, 4.34], [9.32, 5.08, 5.73], [3.94, 5.0, 8.07], [9.26, 5.68, 1.1], [5.46, 8.42, 2.61], [8.35, 8.25, 2.19], [5.25, 2.8, 6.91], [0.89, 10.25, 5.65], [3.72, 7.6, 9.77], [9.99, 6.91, 4.2], [6.5, 2.36, 3.87], [6.24, 4.76, 5.88], [2.57, 6.63, 6.95], [10.72, 7.83, 7.02], [5.84, 0.06, 7.8], [3.0, 9.06, 5.29], [4.48, 4.96, 11.01], [0.92, 8.61, 3.01], [1.01, 4.61, 1.48], [10.48, 2.91, 7.42], [2.65, 3.4, 10.5], [3.04, 7.01, 1.62], [3.26, 9.64, 8.13], [2.58, 3.43, 3.71], [5.7, 10.57, 4.76], [10.06, 10.51, 1.25], [2.18, 3.29, 6.63], [5.99, 8.64, 8.62]]}}, "density": {"method": "The volume that VASP's r²SCAN+rVV10 gave after the learned potential's quench.", "known_error": "It was 4% from the measured density (root mean square) in 45 oxide glasses and dense films.", "g_per_cm3": 3.46}, "thermal_conductivity": {"method": "Calculated by the harmonic theory of Allen and Feldman, in r²SCAN+rVV10 without spin, by our plane-wave PAW DFT code. That relaxed the cell's atoms again at its volume, to 0.003 eV/Å, and found its force constants by perturbation theory, at 500 eV and Γ. They were interpolated to 4×4×4 wavevectors, with the long-ranged forces of the Born charges. A mode's diffusivity sums its couplings to the others by the heat flux, and we gave that sum's delta function a Gaussian's standard deviation of 1.5 meV, which is four spacings of the lower half of the modes. The modes have Bose–Einstein statistics, and the structure is frozen at every temperature. Anharmonicity, the long free paths of sound waves, any electrons' heat and a film's interfaces are left out.", "known_error": "It usually reads low, and it failed its check on films. For about 55 bulk oxide glasses at room temperature, it gave a median 0.8 of the measured value, and 0.65 to 1.1 for eight in ten. About a quarter of those were measured as diffusivities, which we multiplied by our own heat capacities. For 19 oxide and nitride films the median was 0.8 too, but that range was 0.5 to 1.6, and it predicted the changes between one laboratory's films no better than assuming none. In–Zn and In–Ga–Zn oxides read 0.45 to 0.75, and no oxide of Hf or Zr could be checked. Other temperatures are nearly unchecked, and the cold values can be much lower still, as Si₃N₄'s was at 100 K.", "at_300_k_w_per_m_k": 0.846, "along_x_y_and_z_at_300_k_w_per_m_k": [0.824, 0.877, 0.839], "by_temperature_w_per_m_k": {"100 K": 0.363, "150 K": 0.539, "200 K": 0.671, "250 K": 0.771, "300 K": 0.846, "400 K": 0.95, "500 K": 1.01, "600 K": 1.06}}, "dielectric_response": {"method": "Perturbation theory in r²SCAN+rVV10 by our DFT code, on a shifted 2×2×2 mesh, with the ions' part from the harmonic modes at Γ. One soft mode can dominate that part in a cell.", "known_error": "These weren't themselves checked against measurements. In 356 oxide cells both constants were a median 2% above those of a method in VASP, whose static constant erred by about 25% against measured oxides. That one was 1.6 to 1.8 times too high for five of nine films with much La or Zr, and only 0.4 to 0.6 of the four highest measured constants, those of Nb₂O₅, SrTa₂O₆, LaLuO₃ and a bismuth borate.", "electronic_dielectric_constant": 3.37, "static_dielectric_constant": 9.12, "mean_born_charges_e": {"La": 3.95, "N": -2.33, "O": -2.0, "Si": 3.21}}, "run_times": ["r²SCAN+rVV10 relaxation, perturbation theory with a field and Allen–Feldman sums in our DFT code (102 atoms): 476 s on 16 vCPUs (AMD EPYC)."]}